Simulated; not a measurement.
{"fragment": "AlH2Cl", "formula": "AlH2Cl", "face": "D0₂₃-ZrAl₃(110)", "about": "Part of a network of reactions for the thermal atomic layer deposition of ZrAl3 on itself. The slab was cut from the crystal at rev-vdW-DF2's lattice (a = 4.007, c = 17.296 Å), and is 8.6 Å thick, with its lowest 57% of atoms held and Al outermost. In rev-vdW-DF2 it had the lowest surface energy of 26 endings of 5 low-index faces that aren't polar, each in its smallest cell, at chemical potentials midway between those of the film's equilibria with its two neighbouring solids. In rev-vdW-DF2's tests of this slab with Cl, CO and an adatom, a finer k-mesh than the energies' moved an energy of adsorption by up to 0.03 eV (1.9%), a wider cell (where the site was the same) by 0.01 eV (0.7%), and more held layers by 0.05 eV (3.6%), where the percentages are of those energies' mean size. The film is taken to be this form of the crystal, though it may grow in another, or be amorphous.", "method": "Plane-wave PAW DFT. rev-vdW-DF2 made the structures and vibrations, from starts that learned potentials proposed, and r²SCAN+rVV10, optB88-vdW and RPBE are single points on those structures. optB88-vdW is close kin to rev-vdW-DF2, so their agreement shows little, and RPBE has no dispersion, so it binds large fragments too weakly. A star marks what is adsorbed. Each fragment is alone in its cell on a clean face, where a film that grows is crowded and rough. Energies are electronic, with no zero-point energy unless they say so. The slab is Al66Zr18, with its lowest 48 atoms held, in a cell of 1.47 nm² by 25 Å, with a dipole correction. Its k-mesh is 2×2 shifted for structures and 3×3 shifted for energies, which are extrapolated from a Gaussian smearing of 0.2 eV. Each energy had a search for lower electronic states. rev-vdW-DF2's also tested for a magnet, and the other methods have spin only where it found one. Free molecules and solids were relaxed in rev-vdW-DF2 too, in cells and meshes of their own, and each method has one cutoff for them and the slab. Atoms count as bonded within 1.22 times the sum of their covalent radii plus 0.1 Å, and hollows of different stacking aren't told apart. Wavenumbers are with the slab held still, so by the reduced mass the stretch of a bond to one of its atoms is too low, by up to about half where that atom is much the lighter.", "search": "The learned potential PET-MAD relaxed 40 starts, which were made by docking it at random sites. It then tried 16 changes to the lowest. Another learned potential relaxed 96 more starts. DFT relaxed 5 of the proposed structures.", "known_errors": ["Against 9 binding energies of H, O and small molecules on Ru, Rh and Ir, derived from measurements, the mean absolute error was 0.33 eV (29% of the mean size) in rev-vdW-DF2, 0.49 (43%) in r²SCAN+rVV10, 0.33 (29%) in optB88-vdW and 0.29 (25%) in RPBE. In rev-vdW-DF2, all of them were too strong. RPBE's error is mostly that of NH₃ and two alkanes, which it binds too weakly or not at all. In rev-vdW-DF2, 7 differences between them of over 0.2 eV (0.61 on average) were 25% off, and 100% had the right sign. So rev-vdW-DF2 missed our pass mark (0.2 eV and 25%, with differences under 50% off and 85% right in sign). Trends between faces are barely tested. No measured case had a halogen, a precursor or a large ligand, or was on Mo or a compound.", "In all 26 whole reactions that were checked against tabulated enthalpies (of metal halides, carbonyls and RuO₄), all four methods put the way from the gaseous precursor to the film too far uphill, by a mean 1.6 to 1.9 eV a molecule (47% to 57% of the mean size). Their spread doesn't show this error, and how it's shared among the steps is unknown.", "A random 75 early fragments were searched again, about three times as hard and from another seed. In rev-vdW-DF2 that found a state over 0.1 eV lower (3% of a mean formation energy) in 6 of them, by at most 0.8 eV. The larger ones among them had had about 50 to 65 starts on PET-MAD, where later ones have 112."], "first_starts_that_became_something_else_on_PET-MAD": {"AlHCl* + H*": 16}, "adsorption_energy_eV": {"reaction": "AlH2Cl(g) → AlH2Cl*", "rev-vdW-DF2": -2.14, "r²SCAN+rVV10": -2.4, "optB88-vdW": -2.09, "RPBE": -1.69, "range": "0.71 eV, 34% of their mean size (0.31 eV without RPBE)", "signs": "agree"}, "formation_energy_eV": {"reaction": "Al(solid) + HCl(g) + 0.5 H2(g) → AlH2Cl*", "rev-vdW-DF2": -2.32, "r²SCAN+rVV10": -2.5, "optB88-vdW": -2.48, "RPBE": -1.9, "range": "0.60 eV, 26% of their mean size (0.18 eV without RPBE)", "signs": "agree"}, "desorption": {"about": "Whole, by detailed balance with an ideal gas, assuming that every collision sticks with no barrier, on 15 sites a nm². It may react sooner. The adsorbate's atoms vibrate harmonically on a rigid slab, with imaginary modes and those under 50 cm⁻¹ raised to that, which understates the entropy of what is loosely bound.", "°C": [200, 300, 400], "rev-vdW-DF2_zero_point_change_on_adsorbing_eV": 0.06, "free_energy_of_adsorption_at_10_Pa_eV": {"rev-vdW-DF2": [-0.85, -0.59, -0.34], "r²SCAN+rVV10": [-1.11, -0.85, -0.6], "optB88-vdW": [-0.8, -0.54, -0.29], "RPBE": [-0.41, -0.15, 0.11]}, "log10_rate_constant_per_s": {"rev-vdW-DF2": [-5.1, -1.3, 1.4], "r²SCAN+rVV10": [-7.8, -3.5, -0.6], "optB88-vdW": [-4.5, -0.8, 1.8], "RPBE": [-0.3, 2.7, 4.7], "range": [7.5, 6.2, 5.3], "range_without_RPBE": [3.3, 2.7, 2.4]}}, "in_rev-vdW-DF2": {"bonded": "Al to 2 Al and 1 Zr; H to 1 Al (×2)", "bonds_to_the_slab_Å": {"Al1–Al(s)": [2.64, 2.64], "Al1–Zr(s)": [2.86], "H3–Al(s)": [1.75], "H4–Al(s)": [1.75]}, "own_bonds_Å": {"Al1–Cl2": 2.15, "Al1–H3": 1.79, "Al1–H4": 1.79}, "bader_charge_e": -1.19, "bader_charges_e": {"Al1": 1.31, "Cl2": -0.82, "H3": -0.84, "H4": -0.84}, "work_function_eV": {"clean": 4.21, "with_it": 4.62}, "d_band_centre_of_the_bonded_atoms_when_clean_eV": 1.24, "largest_move_of_a_slab_atom_Å": 0.11, "wavenumbers_cm-1": "40 56 165 176 203 498 526 645 1061 1119 1258 1313", "poses_and_their_eV_above_it_on_the_structures_mesh": [["Al to 2 Al and 1 Zr; H to 1 Al (×2)", 0.0], ["Al to 2 Al and 1 Zr; H to 1 Al (×2)", 0.06], ["Al to 4 Al and 1 Zr; H to 1 Al (×2)", 0.08], ["Al to 2 Al and 1 Zr; Cl to 1 Al; H to 1 Al", 0.12], ["Al to 3 Al and 1 Zr; Cl to 1 Al; H to 1 Al", 0.13]], "structure_Å": "Al1 0.00 0.00 1.35; Cl2 0.98 -0.96 2.99; H3 -1.75 0.00 1.73; H4 -0.04 1.75 1.73; Zr(s) 0.22 -0.22 -1.50; Al(s) -0.27 2.31 0.08; Al(s) -2.31 0.23 0.09"}, "run_times": ["a search for a fragment's poses with the learned potential PET-MAD (88 atoms): 204 s on 16 vCPUs (AMD EPYC).", "relaxations with a learned potential, and not DFT (88 atoms): 9 s on one shared H100.", "rev-vdW-DF2 relaxation of a slab, 6 runs (84 to 88 atoms): 34 to 204 s each on 16 vCPUs (AMD EPYC, Intel Xeon).", "rev-vdW-DF2 single point on a slab, with a search for lower electronic states, 4 runs (84 to 88 atoms): 63 to 272 s each on 16 vCPUs (AMD EPYC, Intel Xeon).", "r²SCAN+rVV10 single point on a slab, with a search for lower electronic states, 2 runs (84 to 88 atoms): 99 to 205 s each on 16 vCPUs (AMD EPYC, Intel Xeon).", "optB88-vdW single point on a slab, with a search for lower electronic states, 2 runs (84 to 88 atoms): 56 to 74 s each on 16 vCPUs (AMD EPYC).", "RPBE single point on a slab, with a search for lower electronic states, 2 runs (84 to 88 atoms): 31 to 58 s each on 16 vCPUs (AMD EPYC, Intel Xeon).", "rev-vdW-DF2 force constants of an adsorbate by finite differences in the DFT code (88 atoms): 279 s on 16 vCPUs (AMD EPYC)."]}